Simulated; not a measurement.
{"formula": "ZrTa2Nb3", "space_group": "P4/mmm", "property": "Bader charges", "method": {"name": "r²SCAN, with Bader's analysis of the density", "program": "our DFT code", "known_error": "In our tests on over 100 crystals, our DFT code's and VASP's mean charges of an element differed by 0.01 e in the median, and by about 0.3 e at most, in perchlorates, where our DFT code's match a calculation with all the electrons."}, "notes": ["Sites are numbered by element in the order of the structure's list, and are given only where an element's atoms differ by 0.05 e or more.", "A Bader charge is not an oxidation state: in a salt it's usually smaller, and in an alloy it also counts how the atoms share the space.", "Our own script averages the atoms' charges, and gives any maximum of the density on a bond between two like atoms of a non-metal or metalloid to those atoms.", "Electrons between the atoms, as in an electride, count as an atom's unless the density has a maximum there.", "The values leave out spin–orbit coupling."], "values": {"mean_charges_e": {"Zr": 0.72, "Ta": -0.14, "Nb": -0.15}, "charges_of_unlike_sites_e": {"Nb1": 0.17, "Nb2": -0.3}, "mean_basin_volumes_Å3": {"Zr": 17.4, "Ta": 19.1, "Nb": 19.1}}, "structure": {"cell": {"a": 3.337, "c": 10.139}, "sites": [["Zr", "1a", 0, 0, 0], ["Ta", "2g", 0, 0, 0.3372], ["Nb", "1d", 0.5, 0.5, 0.5], ["Nb", "2h", 0.5, 0.5, 0.1841]], "relaxed_in": "r²SCAN", "starting_structure": "a calculated one from the Alexandria database"}, "ground_state": {"method": "r²SCAN", "program": "our DFT code", "energy_above_hull_meV_per_atom": 58, "magnetic_order": "none"}, "run_times": {"this_property": ["Our DFT code, r²SCAN single point with Bader charges (6 atoms, 768 k-points): 26 s on 4 vCPUs (AMD EPYC)."]}}